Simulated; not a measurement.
{"formula": "NaGaWO5", "space_group": "C2/c", "property": "relaxed structure and formation energy", "method": {"name": "r²SCAN", "program": "dft", "known_error": "On oxides and halides in our tests, it missed measured formation enthalpies by 0.07 eV per atom and volumes by 1% on average. Its competing phases and elements may have used any of our builds. Put on one zero, their energies agreed within 0.13 meV per atom in nine of ten, but about one magnetic run in fifty ended in another state."}, "notes": ["A learned potential took the relaxation's first steps, and DFT finished it. No distortion of lower symmetry was looked for, except any that an order of spins or orbitals brings, so the crystal may be unstable against one.", "The values with spin–orbit coupling rest on a further run, with no atom moved. All the others leave it out.", "The hull is built from a list of measured and predicted phases of these elements, in the same method. Most of those were relaxed by a learned potential and then loosely by DFT, which in a few left the potential's cell as it was.", "In our tests the cohesive energies of 22 transition metals missed by 0.4 eV per atom on average, and a compound carries its elements' errors in proportion.", "A label such as O1 counts that element's sites, in the structure's order.", "The formation energy is relative to bcc Na, α-Ga, bcc W and O₂ molecules.", "Our list of phases has no other structure of this formula, so none was compared.", "The gap in r²SCAN is typically 20 to 30% too narrow, by our tests."], "structure": {"cell": {"a": 6.8, "b": 8.988, "c": 7.375, "beta": 114.93}, "sites": [["Na", "4e", 0, 0.3269, 0.25], ["Ga", "4e", 0, 0.6867, 0.25], ["W", "4a", 0, 0, 0], ["O", "4e", 0, 0.06, 0.25], ["O", "8f", 0.0975, 0.1953, 0.6031], ["O", "8f", 0.2078, 0.4408, 0.9133]], "relaxed_in": "r²SCAN", "before_relaxation": {"source": "a calculated one from the Alexandria database", "space_group": "C2/c", "cell": {"a": 7.023, "b": 9.084, "c": 7.523, "beta": 115.66}, "sites": [["Na", "4e", 0, 0.3251, 0.25], ["Ga", "4e", 0, 0.6832, 0.25], ["W", "4a", 0, 0, 0], ["O", "4e", 0, 0.0588, 0.25], ["O", "8f", 0.0864, 0.1997, 0.5971], ["O", "8f", 0.207, 0.4471, 0.9046]]}}, "values": {"formation_energy_eV_per_atom": -2.226, "energy_above_hull_meV_per_atom": 36, "cohesive_energy_eV_per_atom": 5.49, "band_gap_eV": 2.9, "gap_is_direct": true, "least_direct_gap_eV": 2.9, "density_g_per_cm3": 5.79, "volume_Å3_per_atom": 12.77, "magnetic_order": "none", "formation_energy_with_spin_orbit_eV_per_atom": -2.219, "band_gap_with_spin_orbit_eV": 2.83, "least_direct_gap_with_spin_orbit_eV": 2.83, "dimensions_of_bonding": 3, "is_polar": false, "nearest_neighbours_Å": {"Ga–O": 1.82, "W–O": 1.89, "Na–O": 2.4}, "neighbours": {"Na": "7 O at 2.40 to 2.68 Å", "Ga": "4 O (2 at 1.82 and 2 at 1.83 Å) [GaO₄ tetrahedron, angles 102 to 112°]", "W": "6 O (2 at 1.89 and 4 at 1.92 Å) [WO₆ octahedron]", "O1": "2 W at 1.92 Å (147° apart) and 1 Na at 2.40 Å", "O2": "1 Ga at 1.83 Å, 1 W at 1.92 Å (Ga–O–W 128°) and 2 Na at 2.49 and 2.68 Å", "O3": "1 Ga at 1.82 Å, 1 W at 1.89 Å (Ga–O–W 144°) and 1 Na at 2.52 Å"}, "shortest_distances_of_other_pairs_Å": {"Na–Ga": 3.23, "Ga–W": 3.37, "Na–W": 3.47, "W–W": 3.69, "Ga–Ga": 3.99}, "lowest_mixture_of_other_formulas": [{"formula": "NaGaW2O8", "space_group": "P2/c", "share_of_atoms": 0.5, "formation_energy_eV_per_atom": -2.29, "structure_is_from": "the Materials Project"}, {"formula": "Na2WO4", "space_group": "Fd-3m", "share_of_atoms": 0.292, "formation_energy_eV_per_atom": -2.339, "structure_is_from": "the Materials Project"}, {"formula": "Ga2O3", "space_group": "C2/m", "share_of_atoms": 0.208, "formation_energy_eV_per_atom": -2.087, "structure_is_from": "the Materials Project"}], "energy_above_that_mixture_meV_per_atom": 36}, "notes_on_the_results": {"notes": ["Through its 7 O, Na shares edges with 2 Na, 1 Ga and 4 W, and corners with 4 Ga. Through its 4 O, Ga shares an edge with 1 Na, and corners with 4 Na and 4 W. Through its 6 O, W shares edges with 4 Na, and corners with 4 Ga and 2 W (W–O–W 147°).", "No moments survive from a start with parallel spins.", "The band gap is direct, at Γ."]}, "run_times": {"relaxation_and_ground_state": ["The learned potential PET-MAD, first guess at the structure, which DFT may not use (16 atoms): 12 s on 4 vCPUs (AMD EPYC).", "r²SCAN single point, 2 runs (16 atoms): 14 s (30 k-points) and 18 s (48 k-points, spin-polarised) on 4 vCPUs (Intel Xeon).", "r²SCAN single point (16 atoms, 192 k-points): 8 s on 16 vCPUs (AMD EPYC).", "r²SCAN relaxation (16 atoms, 48 k-points, 6 steps): 6 s on 16 vCPUs (AMD EPYC).", "r²SCAN single point with band energies (16 atoms, 48 k-points, bands at 116 k-points): 13 s on 16 vCPUs (Intel Xeon).", "r²SCAN single point with band energies (16 atoms, 48 k-points, bands at 5 k-points): 11 s on 4 vCPUs (Intel Xeon).", "r²SCAN+SOC single point with band energies (16 atoms, 30 k-points, bands at 10 k-points): 6 s on 16 vCPUs (AMD EPYC).", "Together these used 12 vCPU-minutes."]}}